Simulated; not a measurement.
{"formula": "TiSnO4", "space_group": "I4_1md", "property": "shifts of the vibrations at Γ with pressure", "method": {"name": "harmonic modes at Γ, from force constants by perturbation theory in r²SCAN, in cells with 2% less and more volume, with the shape and atoms relaxed", "program": "The DFT code, with our own scripts for the modes and their slopes", "known_error": "In our tests on 14 insulators without moments, half of 62 measured slopes, all under 10 cm⁻¹ per GPa, were met within 0.4, and nine in ten within 1.1."}, "notes": ["A Grüneisen parameter is −d ln ν/d ln V, and a slope is that times the frequency over the bulk modulus, both at zero pressure and 0 K.", "In our tests, two codes' Grüneisen parameters differed by up to 0.15 for lines above 170 cm⁻¹, and mostly by up to 0.4 for those from 90 to 150, and none under 90 was compared. For a line near 90 cm⁻¹ that pressure softens fast, they were −5.9 and −4.4.", "Polar modes are taken at their transverse frequencies.", "The values leave out spin–orbit coupling.", "The remaining notes are on the crystal's structure and ground state.", "The gap in r²SCAN is typically 20 to 30% too narrow, by our tests."], "values": {"highest_mode_slope_cm-1_per_GPa": 5.8, "highest_mode_gruneisen_parameter": 1.59, "least_gruneisen_parameter_of_modes_from_50_cm-1": -5.4, "modes": [{"frequency_cm-1": 79, "symmetry": "E", "allowed_in": "Raman and infrared", "gruneisen_parameter": 17.6, "slope_cm-1_per_GPa": 6.4, "kinetic_energy_and_motion": "Ti 57%, Sn 33%"}, {"frequency_cm-1": 136, "symmetry": "B2", "allowed_in": "Raman", "gruneisen_parameter": -5.4, "slope_cm-1_per_GPa": -3.4, "kinetic_energy_and_motion": "O 100%"}, {"frequency_cm-1": 147, "symmetry": "B1", "allowed_in": "Raman", "gruneisen_parameter": 0.6, "slope_cm-1_per_GPa": 0.4, "kinetic_energy_and_motion": "Sn 70%, Ti 23%"}, {"frequency_cm-1": 148, "symmetry": "E", "allowed_in": "Raman and infrared", "gruneisen_parameter": 4.8, "slope_cm-1_per_GPa": 3.3, "kinetic_energy_and_motion": "O 61%, Ti 25%; stretches Ti–O"}, {"frequency_cm-1": 235, "symmetry": "E", "allowed_in": "Raman and infrared", "gruneisen_parameter": 1.27, "slope_cm-1_per_GPa": 1.4, "kinetic_energy_and_motion": "Sn 59%, O 23%, Ti 18%"}, {"frequency_cm-1": 255, "symmetry": "E", "allowed_in": "Raman and infrared", "gruneisen_parameter": -0.16, "slope_cm-1_per_GPa": -0.2, "kinetic_energy_and_motion": "O 84%, Sn 16%"}, {"frequency_cm-1": 270, "symmetry": "B2", "allowed_in": "Raman", "gruneisen_parameter": -0.41, "slope_cm-1_per_GPa": -0.5, "kinetic_energy_and_motion": "O 100%"}, {"frequency_cm-1": 274, "symmetry": "A2", "allowed_in": "neither Raman nor infrared", "gruneisen_parameter": -0.43, "slope_cm-1_per_GPa": -0.6, "kinetic_energy_and_motion": "O 100%"}, {"frequency_cm-1": 335, "symmetry": "A1", "allowed_in": "Raman and infrared", "gruneisen_parameter": 2.07, "slope_cm-1_per_GPa": 3.2, "kinetic_energy_and_motion": "O 73%, Sn 26%; stretches Ti–O and Sn–O"}, {"frequency_cm-1": 344, "symmetry": "E", "allowed_in": "Raman and infrared", "gruneisen_parameter": 1.74, "slope_cm-1_per_GPa": 2.8, "kinetic_energy_and_motion": "Ti 61%, O 26%"}, {"frequency_cm-1": 385, "symmetry": "A1", "allowed_in": "Raman and infrared", "gruneisen_parameter": 0.98, "slope_cm-1_per_GPa": 1.7, "kinetic_energy_and_motion": "Ti 77%, Sn 18%; stretches Ti–O"}, {"frequency_cm-1": 385, "symmetry": "B1", "allowed_in": "Raman", "gruneisen_parameter": 0.75, "slope_cm-1_per_GPa": 1.3, "kinetic_energy_and_motion": "Ti 74%, Sn 24%"}, {"frequency_cm-1": 410, "symmetry": "A2", "allowed_in": "neither Raman nor infrared", "gruneisen_parameter": 0.44, "slope_cm-1_per_GPa": 0.8, "kinetic_energy_and_motion": "O 100%"}, {"frequency_cm-1": 438, "symmetry": "E", "allowed_in": "Raman and infrared", "gruneisen_parameter": 1.58, "slope_cm-1_per_GPa": 3.2, "kinetic_energy_and_motion": "O 99%"}, {"frequency_cm-1": 457, "symmetry": "E", "allowed_in": "Raman and infrared", "gruneisen_parameter": 1.17, "slope_cm-1_per_GPa": 2.5, "kinetic_energy_and_motion": "O 79%, Ti 15%; stretches Ti–O"}, {"frequency_cm-1": 460, "symmetry": "B1", "allowed_in": "Raman", "gruneisen_parameter": 1.78, "slope_cm-1_per_GPa": 3.8, "kinetic_energy_and_motion": "O 99%; stretches Ti–O"}, {"frequency_cm-1": 493, "symmetry": "A1", "allowed_in": "Raman and infrared", "gruneisen_parameter": 1.32, "slope_cm-1_per_GPa": 3.0, "kinetic_energy_and_motion": "O 96%; stretches Sn–O and Ti–O"}, {"frequency_cm-1": 507, "symmetry": "B1", "allowed_in": "Raman", "gruneisen_parameter": 1.45, "slope_cm-1_per_GPa": 3.4, "kinetic_energy_and_motion": "O 94%; stretches Sn–O"}, {"frequency_cm-1": 515, "symmetry": "E", "allowed_in": "Raman and infrared", "gruneisen_parameter": 1.45, "slope_cm-1_per_GPa": 3.5, "kinetic_energy_and_motion": "O 98%; stretches Sn–O and Ti–O"}, {"frequency_cm-1": 589, "symmetry": "A1", "allowed_in": "Raman and infrared", "gruneisen_parameter": 1.75, "slope_cm-1_per_GPa": 4.8, "kinetic_energy_and_motion": "O 100%; stretches Sn–O"}, {"frequency_cm-1": 606, "symmetry": "E", "allowed_in": "Raman and infrared", "gruneisen_parameter": 2.25, "slope_cm-1_per_GPa": 6.3, "kinetic_energy_and_motion": "O 94%; stretches Sn–O"}, {"frequency_cm-1": 705, "symmetry": "B1", "allowed_in": "Raman", "gruneisen_parameter": 1.51, "slope_cm-1_per_GPa": 4.9, "kinetic_energy_and_motion": "O 98%; stretches Sn–O and Ti–O"}, {"frequency_cm-1": 707, "symmetry": "A1", "allowed_in": "Raman and infrared", "gruneisen_parameter": 1.69, "slope_cm-1_per_GPa": 5.5, "kinetic_energy_and_motion": "O 98%; stretches Sn–O and Ti–O"}, {"frequency_cm-1": 780, "symmetry": "B1", "allowed_in": "Raman", "gruneisen_parameter": 1.59, "slope_cm-1_per_GPa": 5.8, "kinetic_energy_and_motion": "O 100%; stretches Sn–O and Ti–O"}], "bulk_modulus_GPa": 215, "percent_change_of_axes_for_1_percent_of_volume": {"a": 0.41, "c": 0.19}}, "structure": {"cell": {"a": 6.618, "c": 6.177}, "sites": [["Ti", "4a", 0, 0, 0], ["Sn", "4a", 0, 0, 0.4978], ["O", "8b", 0, 0.1932, 0.7589], ["O", "8b", 0, 0.1965, 0.2363]], "relaxed_in": "r²SCAN", "starting_structure": "a calculated one from the Alexandria database"}, "ground_state": {"method": "r²SCAN", "program": "dft", "energy_above_hull_meV_per_atom": 49, "magnetic_order": "none"}, "notes_on_the_results": {"notes": ["A separate calculation of its harmonic spectrum, by frozen waves, found no imaginary mode at its own wavevectors.", "The remaining notes are on the crystal's structure and ground state.", "Another structure of this formula, one from the Materials Project in space group Cmmm, lies 24 meV per atom below the crystal."]}, "run_times": {"this_property": ["r²SCAN relaxation in a fixed cell, 5 runs (12 atoms, 256 k-points): from 6 s (2 steps) to 11 s (3 steps) on 16 vCPUs (AMD EPYC), summing to 43 s.", "r²SCAN DFPT Γ-point phonons with their ground state, 3 runs (12 atoms, 5×5×5 k-mesh): 21 to 26 s each on 16 vCPUs (AMD EPYC), summing to 69 s.", "Together these used 30 vCPU-minutes."]}}